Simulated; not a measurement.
{"formula": "AgInS2", "space_group": "I-42d", "property": "band gap", "method": {"name": "HSE06, without phonons or spin–orbit coupling, but for the values that name the coupling", "program": "dft", "known_error": "In our tests on 80 compounds of Cu or Ag, HSE06 missed the measured gap by 0.35 eV on average, and was usually too narrow."}, "structure": {"cell": {"a": 5.898, "c": 11.327}, "sites": [["Ag", "4a", 0, 0, 0], ["In", "4b", 0, 0, 0.5], ["S", "8d", 0.2619, 0.25, 0.125]], "relaxed_in": "r²SCAN", "starting_structure": "a measured one from the Crystallography Open Database"}, "values": {"band_gap_eV": 1.47, "gap_type": "direct", "valence_top_at": "Γ", "conduction_bottom_at": "Γ", "least_direct_gap_eV": 1.47, "band_gap_with_spin_orbit_eV": 1.46}, "measured": ["The measured band gap is 1.87 eV, at room temperature, taken here to be of the form with space group I-42d (quoted by Baimuratov et al., arXiv:1904.04016, 2019).", "A measured gap includes the effects of vibrations and of spin–orbit coupling, which usually narrow it, and an optical one is lower again by the exciton's binding. Where the gap is indirect, a value that isn't said to be direct or indirect may be the lowest direct gap.", "Measured: band gap 1.87 eV (300 K).", "Measured: band gap 1.87 eV (chalcopyrite, 300 K).", "Measured: band gap 1.9 eV (chalcopyrite, direct, at unspecified low temperature, electroreflectance).", "Measured: band gap 1.87 eV (chalcopyrite, direct).", "Measured: band gap 1.9 eV (chalcopyrite)."], "ground_state": {"method": "r²SCAN", "program": "dft", "energy_above_hull_meV_per_atom": 0, "band_gap_eV": 0.82, "magnetic_order": "none"}, "notes_on_the_results": {"notes": ["The gap with spin–orbit coupling is HSE06's, less the 0.01 eV that the coupling takes from the gap in r²SCAN on this structure."]}, "run_times": {"this_property": ["HSE06 single point (8 atoms, 75 k-points): 20 s on 16 vCPUs (AMD EPYC).", "r²SCAN+SOC single point with band energies (8 atoms, 75 k-points, with a search for the band edges): 57 s on 16 vCPUs (Intel Xeon).", "Together these used 21 vCPU-minutes.", "Of these, the runs added for a study of the band edges with spin–orbit coupling used 15 vCPU-minutes."]}}